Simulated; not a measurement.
{"what": "the Ga 2p XPS line, atom by atom", "series": ["the Ga 2p line in this stack, by the atom's bonds and depth, with typical atoms of the commonest and the most unlike bondings"], "stack": "amorphous SiO₂ on amorphous InGaZnO₄", "model": "The clean cell has 245 atoms and is 11.0 × 11.0 Å in the plane. It repeats 14 Å of amorphous InGaZnO₄ and 12 Å of amorphous SiO₂, with no vacuum. The periodic stack has 14 Å of amorphous InGaZnO₄ and 12 Å of amorphous SiO₂, with two abrupt interfaces and no hydrogen. Both glasses were melted and quenched together, with walls to keep their cations from mixing, on the learned potential NEP89, and then annealed on the learned potential PET-MAD, while a restraint kept the layers from polarising along the normal. This one was chosen from 8 that r²SCAN relaxed, by their energies, gaps, built-in fields and odd coordinations. r²SCAN aged it by keeping whichever of 644 local disturbances lowered it, and relaxed its atoms and its period at a fixed area. The disorder of so small a cell leaves a built-in field of about 0.6 V/nm in the amorphous SiO₂, in r²SCAN. It is one model of many possible local structures.", "method": "XPS binding energies by ΔSCF in VASP 6.6.1, with plane waves to 420 eV and PAW potentials, in the screened hybrid HSE06, the meta-GGA r²SCAN and the GGA PBEsol, each self-consistent. A binding energy is the total energy with one core electron taken from one atom, less the ground state's, with the atoms held. The valence electrons relax about the hole. The hole is spherical and has no spin, and the other core electrons are frozen, so there are no multiplets, spin–orbit splittings, satellites or widths. The structures were relaxed beforehand in our DFT code's HSE06. The runs have the one k-point (¼, ¼, ¼). The electron leaves the cell, and the hole's periodic images are removed by this study's own solution of Komsa and Pasquarello's model, with the layers' calculated optical permittivities. That leaves a lone hole at its nearest interface, with the thick layer on each side going on for ever, and with any layer of under 8.5 Å between them as it is. No layer has free carriers. The PAW files are Ga_d, In_d, O, Si_GW and Zn. VASP's warning from BRMIX comes once, as a charged cell's run starts from neutral atoms' densities, and is harmless there. Where mixing didn't settle, a run went on by direct minimisation, and any error from FEXCP is that first try's.", "known_errors": "Against measurements, this study's HSE06 values (r²SCAN's at metals) were off on average by 0.32 eV (28.4%) in 55 shifts of atoms at interfaces or defects (with the right sign in 50 of the 51 of 0.3 eV or more), 0.33 eV (12.1%) in 16 shifts between layers (with the right sign in 16 of the 16 of 0.3 eV or more) and 0.42 eV (42% of a typical shift of 1 eV) in 38 lines counted from another element's or from a metal's Fermi level. Our marks are 25% with nine right signs in ten for each of the first two groups, and 0.5 eV for the third. By those, the first misses. Without GeO₂'s values, whose miss led us to change Ge's PAW file, the first group was 0.29 eV (26.6%) off, and the first misses. 49 more measured values have no calculated one. A measured peak's assignment to a bonding is itself often inferred, and some were measured on another shell, as Ga's and Ge's 3d. Of the shifts in the first two groups, Ga's 6 were 0.39 eV (55%) off, too small. As a test of the frozen core, HSE06's shifts between gas molecules were set against all-electron ΔSCF in PySCF: Ga 2p was, on average over 2 shifts, 0.08 eV (5%) too large. In r²SCAN, a cell of twice the area moved six shifts in three clean stacks by up to 0.04 eV (4% of a shift of 1 eV), and a 4 × 4 mesh of k-points by up to 0.01. A shift between two layers includes this model's interface dipole. Its error can only be judged from the band offsets, which have the functional's own error too. In our DFT code's HSE06 its barrier for holes from amorphous InGaZnO₄ into amorphous SiO₂, as a mean over its interfaces, is 0.81 eV (51%) under one laboratory's measurement.", "conventions": "A shift is positive where the binding energy is higher, and counts from a layer's mean line in the clean stack: Ga 2p from that of the amorphous InGaZnO₄. A mean line is that of the layer's regular inner atoms, with their mean initial state and the mean screening of up to three of them. A shift's initial-state part is that of the core's Kohn–Sham level in the ground state, and its final-state part is the rest, which comes from how the hole is screened. Each binding energy is calculated as a difference from the same line in a gas. A shift uses no measured value. The valence edge of amorphous InGaZnO₄ is its bulk's, at the layer's middle in the clean stack, in each functional's own bands, and a crystal's includes spin–orbit coupling. Its distance from this cell's last filled level is our DFT code's, with r²SCAN's for PBEsol. A measurement from the Fermi level is higher by that level's height over the edge. An IAO charge is an atom's charge in our DFT code's intrinsic atomic orbitals, in HSE06, without the hole. Atoms keep their numbers in the clean stack. A depth counts from the plane that divides two layers, which an interface's own atoms can lie on either side of. Interface 1 is amorphous InGaZnO₄ under amorphous SiO₂. Interface 2 is amorphous InGaZnO₄ over amorphous SiO₂.", "mean_lines": [{"line": "Ga 2p", "layer": "amorphous InGaZnO₄", "inner_atoms": 13, "of_which_a_hole_counts_in_the_mean": 3, "shift_eV": "the zero", "Ga 2p binding energy from the valence edge of amorphous InGaZnO₄, less that of gaseous GaCl₃ from the vacuum, eV": {"HSE06": -11.17, "r²SCAN": -10.38, "PBEsol": -10.08}, "standard_deviation_of_their_initial_state_shifts_in_PBEsol_eV": 0.16, "slope_of_the_layer's_initial_state_shifts_along_z_in_PBEsol_eV_per_nm": -0.1, "part of the line that is screening by the other layers, in the continuum model, eV": 0.05}], "atoms_with_a_hole": [{"atom": "Ga5", "place": "5.2 Å into the amorphous InGaZnO₄ from interface 1", "bonds_angstrom": {"O72": 1.86, "O224": 1.875, "O221": 1.88, "O203": 2.024, "O69": 2.125}, "iao_charge": 1.07, "Ga 2p shift, eV": {"HSE06": 0.01, "r²SCAN": 0.01, "PBEsol": 0.02}, "parts_of_PBEsol's_shift_eV": {"initial_state": 0.0, "final_state": 0.02}}, {"atom": "Ga18", "place": "2.0 Å into the amorphous InGaZnO₄ from interface 1", "bonds_angstrom": {"O196": 1.837, "O83": 1.852, "O70": 1.863, "O64": 1.899}, "iao_charge": 1.05, "Ga 2p shift, eV": {"HSE06": -0.2, "r²SCAN": -0.19, "PBEsol": -0.17}, "parts_of_PBEsol's_shift_eV": {"initial_state": -0.22, "final_state": 0.05}}, {"atom": "Ga1", "place": "0.3 Å into the amorphous InGaZnO₄ from interface 1", "bonds_angstrom": {"O194": 1.907, "O65": 1.914, "O241": 1.937, "O245": 1.95, "O67": 1.973}, "iao_charge": 1.12, "Ga 2p shift, eV": {"HSE06": 0.48, "r²SCAN": 0.45, "PBEsol": 0.44}, "parts_of_PBEsol's_shift_eV": {"initial_state": 0.12, "final_state": 0.32}}, {"atom": "Ga8", "place": "0.7 Å into the amorphous InGaZnO₄ from interface 2", "bonds_angstrom": {"O187": 1.815, "O87": 1.821, "O103": 1.867, "O185": 1.878}, "iao_charge": 1.12, "Ga 2p shift, eV": {"HSE06": 0.98, "r²SCAN": 0.94, "PBEsol": 0.89}, "parts_of_PBEsol's_shift_eV": {"initial_state": 0.65, "final_state": 0.24}}, {"atom": "Ga10", "place": "5.2 Å into the amorphous InGaZnO₄ from interface 2", "bonds_angstrom": {"O111": 1.85, "O119": 1.853, "O242": 1.868, "O74": 1.874}, "iao_charge": 1.07, "Ga 2p shift, eV": {"HSE06": 0.16, "r²SCAN": 0.18, "PBEsol": 0.16}, "parts_of_PBEsol's_shift_eV": {"initial_state": 0.19, "final_state": -0.03}}, {"atom": "Ga17", "place": "6.5 Å into the amorphous InGaZnO₄ from interface 2", "bonds_angstrom": {"O189": 1.826, "O108": 1.843, "O140": 1.845, "O114": 2.014, "O181": 2.172}, "iao_charge": 1.08, "Ga 2p shift, eV": {"HSE06": -0.22, "r²SCAN": -0.21, "PBEsol": -0.19}, "parts_of_PBEsol's_shift_eV": {"initial_state": -0.2, "final_state": 0.01}}], "agreement_of_the_functionals_on_those_shifts": {"margin": 0.1, "all methods": {"on_each_atom's_sign": {"agree": 5, "disagree": 0, "too_close_to_tell": 1}, "on_each_pair's_order": {"agree": 14, "disagree": 0, "too_close_to_tell": 1}}, "r²SCAN against HSE06": {"on_each_atom's_sign": {"agree": 5, "disagree": 0, "too_close_to_tell": 1}, "on_each_pair's_order": {"agree": 14, "disagree": 0, "too_close_to_tell": 1}, "mean_difference": -0.005, "mean_absolute_difference_as_percent_of_the_mean_size": 5.4, "mean_absolute_difference_in_changes_between_atoms_as_percent_of_their_mean_size": 5.3}, "PBEsol against HSE06": {"on_each_atom's_sign": {"agree": 5, "disagree": 0, "too_close_to_tell": 1}, "on_each_pair's_order": {"agree": 14, "disagree": 0, "too_close_to_tell": 1}, "mean_difference": -0.01, "mean_absolute_difference_as_percent_of_the_mean_size": 9.8, "mean_absolute_difference_in_changes_between_atoms_as_percent_of_their_mean_size": 10.0}}, "PBEsol's initial-state shifts of all the Ga atoms, with no hole": [{"layer": "amorphous InGaZnO₄", "bonded_to": "four O", "atoms": 9, "mean_eV": 0.06, "range_eV": [-0.23, 0.65]}, {"layer": "amorphous InGaZnO₄", "bonded_to": "five O", "atoms": 11, "mean_eV": 0.01, "range_eV": [-0.2, 0.35]}], "median minutes for one hole on 32 CPUs, with each functional starting from the last one's orbitals": {"PBEsol": 9.1, "r²SCAN": 7.7, "HSE06": 73.3}, "run_times": ["single points of the ground state in VASP, in PBEsol, then r²SCAN, then HSE06 (245 atoms): 4,713 s on 32 vCPUs (Intel Xeon).", "single points with a core hole in VASP, in PBEsol, then r²SCAN, then HSE06, 6 runs (245 atoms): 4,772 to 8,975 s each on 32 vCPUs (AMD EPYC, Intel Xeon)."]}